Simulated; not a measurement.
{"formula": "Li3FeN2", "space_group": "Ibam", "property": "vacancy", "of": {"defect": "Fe vacancy", "ends_as": "Li on Fe's site beside a vacancy of Li", "charge": 0}, "method": {"name": "r²SCAN supercell, relaxed in a fixed cell", "program": "dft", "known_error": "In 25 pure metals the vacancy's energy was 0.3 eV from the measured one on average and up to 1.1 eV off, and five vacancies other than O's in compounds with a gap were 0.2 to 1.1 eV too low; no alloy or metallic compound was checked, and of magnetic compounds only two oxides, whose O vacancies were 0.3 and 0.9 eV too high."}, "notes": ["It is in an antiferromagnetic supercell of 120 atoms that repeats every 10.7 Å.", "In the compound the chemical potential of Fe is at most its element's, and wherever it is lower, the vacancy costs less by as much.", "Only the neutral defect was calculated, though in a crystal with a gap a charged one may cost less.", "The remaining notes are on the crystal's structure and ground state.", "r²SCAN can choose the wrong magnetic order, or give one to a crystal that really has none."], "caution": "Some of these results are doubtful; see the notes after them.", "structure": {"cell": {"a": 4.828, "b": 9.579, "c": 4.758}, "sites": [["Li", "4a", 0, 0, 0.25], ["Li", "8g", 0, 0.2409, 0.25], ["Fe", "4b", 0.5, 0, 0.25], ["N", "8j", 0.2253, 0.3851, 0]], "relaxed_in": "r²SCAN", "starting_structure": "a calculated one from the Materials Project"}, "values": {"formation_energy_with_its_atom_put_in_its_element_eV": 2.46, "the_same_with_no_atom_moved_eV": 4.76, "element_as": "ferromagnetic bcc Fe (space group Im-3m)", "change_of_net_moment_muB": 2.0}, "ground_state": {"method": "r²SCAN", "program": "dft", "energy_above_hull_meV_per_atom": 0, "magnetic_order": "antiferromagnetic"}, "notes_on_the_results": {"notes": ["Relaxing moves the nearest atoms: 4 N by 0.01 to 0.12 Å outwards. One Li atom moves into the empty site and leaves its own, so the defect is an antisite beside a vacancy of Li. The distances that shorten by 0.4 Å or more, to under 3.6 Å, are 2 Li–Li from 3.46 to 2.33 Å, 2 Fe–Li from 3.44 to 2.39 Å, 1 Li–Li from 4.96 to 2.48 Å, 2 Li–N from 3.93 to 2.09 Å, 2 Li–Li from 3.43 to 2.95 Å, 3 Li–Li from 4.20 to 3.40 Å and 4 more, which may include new bonds.", "The crystal's gap in r²SCAN is 1.74 eV, and the vacancy leaves 1.0 empty states in it, about 0.4 eV above the valence band, and 2.0 empty states in it, about 0.8 eV above the valence band, and 2.0 empty states in it, about 1.3 eV above the valence band.", "Many real oxides, nitrides and halides trap a hole on one or two anions beside a cation's vacancy, and a functional without exact exchange tends to spread it. So such a vacancy's empty levels may lie much deeper in the gap, and nothing here shows that it is a shallow acceptor.", "A learned potential (PET-OMat) gave DFT its first guess. It also pushed the atoms around this vacancy to look for other minima, and the lowest that it reached in that way led DFT to the same energy as another starting structure. Five further starting structures for DFT had a new bond between two of the vacancy's anions, or one anion moved into the empty site. Those gave no clearly lower form. Also relaxed: the same site from the undistorted crystal, 0.20 eV higher (its largest move is Li's 0.43 Å and its shortest new contact is Li–Li at 2.89 Å); the same site from a starting structure with bonded anions, 1.97 eV higher (its largest move is N's 2.55 Å, its shortest new contact is N–N at 1.23 Å and its highest filled level lies about 0.5 eV above the valence band); the same site from a starting structure with bonded anions, 2.01 eV higher (its largest move is N's 2.53 Å, its shortest new contact is N–N at 1.23 Å and its highest filled level lies about 0.5 eV above the valence band); the same site from a starting structure with bonded anions, 2.57 eV higher; the same site from a starting structure with bonded anions, 2.74 eV higher.", "The remaining notes are on the crystal's structure and ground state.", "The crystal's relaxation began in space group C2/m with 12 atoms in the primitive cell, and ended within 0.03 Å of the higher symmetry of space group Ibam.", "Without a U, the gap in r²SCAN of a compound with moments on an open d shell can be several times too narrow."]}, "run_times": {"this_property": ["The learned potential PET-OMat, relaxations of a supercell with a vacancy (119 atoms, 1 defect position): 1.7 min on 16 vCPUs (Intel Xeon).", "r²SCAN relaxation in a fixed cell, 9 runs (8 k-points, spin-polarised): from 66 s (120 atoms, 5 steps) to 5.3 min (119 atoms, 26 steps) on 16 vCPUs, summing to 25 min.", "r²SCAN single point, 2 runs (24 atoms, spin-polarised): 29 s (90 k-points) and 57 s (40 k-points) on 4 vCPUs.", "r²SCAN single point, 3 runs (119 atoms, spin-polarised): from 47 s to 82 s (both of those: 8 k-points) on 16 vCPUs, summing to 3.2 min.", "Together these used 8.0 vCPU-hours.", "Its runs, timed or not, include those on the perfect crystal, but not any shared ones behind its element's energy."]}}